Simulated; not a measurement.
{"property": "adsorption energy", "adsorbate": "Hacac", "adsorbate_name": "acetylacetone (enol)", "adsorbate_formula": "C5H8O2", "surface": "bare WC(0001), ending in W", "series": ["Adsorption of Hacac on the bare close-packed faces of TiN, TaN and WC, changing the compound"], "definition": "The energy of the slab with one adsorbate, less those of the relaxed clean slab and the free adsorbate, so that a negative one means binding. It has no zero-point, thermal or spin–orbit term.", "method": "Plane-wave PAW DFT, with a dipole correction and Gaussian smearing of 0.2 eV, extrapolated to none. r²SCAN+rVV10 relaxed the slabs at a cutoff of 570 eV with a shifted 2×2 mesh, and their energies are single points with a Γ-centred 3×3 mesh. rev-vdW-DF2 and vdW-DF2 each relaxed the lowest structure and its references again, with no search of its own (so a looser form may be lower in it) and with the slab scaled to its own lattice, at 510 eV (570 for vdW-DF2). The free adsorbate is in a box, at Γ with 0.01 eV of smearing, relaxed from a conformer that the learned potential OrbMol chose. The DFT code's cutoffs are the middle of a smooth edge, and its single points have its search for lower electronic states. The slab's runs have no spin.", "slab": "The slab was cut from the bulk crystal, with 7 atomic layers, and W outermost on both sides. The lowest 3 are held at the bulk's places. Its cell has 48 W and 36 C, and one adsorbate on one side, which is 1.14 per nm².", "search": "The learned potential PET-MAD with D3 and another learned potential proposed poses from 240 starts and 48 further moves. DFT took a few steps in 10 trials, and went on to relax 3. The search was for the whole molecule, and didn't look for its reactions, whose products may lie much lower. Starts were put in contact, so a barrier may lie between the gas and a structure here.", "known_errors": "Against 5 measured energies of small molecules on RuO₂, IrO₂ and TiN, r²SCAN+rVV10 failed our check. It missed them by 0.47 eV on average (41% of their mean), mostly binding too strongly. The other methods' errors in the energies were 31% in rev-vdW-DF2, 17% in vdW-DF2 and 36% in RPBE. Against the RPA on its own structures, on Cu, Ru, Mo and TiN, r²SCAN+rVV10 bound molecules more strongly by 0.42 eV on average (44%, in 38 cases), and atoms and radicals by 0.45 eV (12%, in 17). rev-vdW-DF2 did so by 21% and 13%. In 70 random cases, two searches that were at least as thorough as this one differed by over 0.05 eV in five (by up to 1.2 eV, or about 50%), and in a sixth only one of them found a minimum with the molecule whole. So a lower structure is missed in a few per cent or more. In 25 cases, 1.3 to 2 times the area moved the energy by 0.02 eV on average (1%), and 0.19 at most. On ten metallic faces two more held layers moved CO's and O's energies by 0.06 eV on average (2%), and by 0.13 at most.", "adsorption_energy_eV": {"r²SCAN+rVV10": -2.91, "rev-vdW-DF2": -2.73, "vdW-DF2": -1.2}, "agreement": "The 3 functionals agree on the sign. They span 1.71 eV, or 59% of r²SCAN+rVV10's value.", "log10_of_the_desorption_rate_per_s": {"about": "Only an estimate, which takes the binding energy for the barrier. Its prefactor of 1e16 per second is assumed, and could be off by two or three powers of ten. Each 0.1 eV of error in the energy is about another, and r²SCAN+rVV10 mostly binds too strongly, so the true rate is probably higher, and may lie outside the range. A reaction may come first.", "150 °C": {"r²SCAN+rVV10": -19, "range_over_the_functionals": [-19, 2]}, "300 °C": {"r²SCAN+rVV10": -10, "range_over_the_functionals": [-10, 5]}}, "in_r²SCAN+rVV10": {"geometry": {"about": "A bond here is a distance within 0.4 Å of the sum of two covalent radii, or 0.3 Å with H.", "binding": "2 of its O are each bonded to 1 W of the surface; 3 of its C are each bonded to 1 W of the surface; 2 of its H are each bonded to 1 W of the surface; 2 of its C are each bonded to 2 W of the surface.", "bonds_to_the_surface": {"adsorbate O (which had bonds to 1 C) to surface W (which had 3 C among its neighbours)": {"ang": [2.06], "bond_index_ICOBI": [0.52]}, "adsorbate C (which had bonds to 2 C and 1 H) to surface W (which had 3 C among its neighbours)": {"ang": [2.2], "bond_index_ICOBI": [0.43]}, "adsorbate O (which had bonds to 1 C and 1 H) to surface W (which had 3 C among its neighbours)": {"ang": [2.16], "bond_index_ICOBI": [0.36]}, "adsorbate H (which had bonds to 1 C) to surface W (which had 3 C among its neighbours)": {"ang": [2.01, 2.04], "bond_index_ICOBI": [0.1, 0.1]}, "adsorbate C (which had bonds to 2 C and 1 O) to surface W (which had 3 C among its neighbours)": {"ang": [2.47, 2.53, 2.69, 2.72], "bond_index_ICOBI": [0.24, 0.2, 0.19, 0.17]}, "adsorbate C (which had bonds to 1 C and 3 H) to surface W (which had 3 C among its neighbours)": {"ang": [2.63, 2.64], "bond_index_ICOBI": [0.13, 0.13]}}, "height_of_its_lowest_C_over_the_outermost_W_ang": 1.99, "its_most_changed_bonds_free_and_adsorbed_ang": {"C–O": [[1.254, 1.382], [1.312, 1.44]], "C–C": [[1.376, 1.45], [1.426, 1.451], [1.486, 1.503], [1.501, 1.507]], "C–H": [[1.09, 1.143], [1.092, 1.139], [1.088, 1.09], [1.08, 1.082]]}, "largest_move_in_the_slab_but_for_H_ang": {"W": 0.11}, "shortest_distance_to_its_periodic_images_ang": 4.85}, "parts_of_the_energy_eV": {"straining_the_slab": 0.33, "straining_the_adsorbate": 2.73, "between_its_periodic_images_without_the_slab": -0.03, "joining_the_two_in_those_shapes": -5.94}, "rVV10's_term_within_the_whole_eV": -0.81, "bader_charges_e": {"net_on_the_adsorbate's_atoms": -1.34, "at_its_closest_bonds_before_and_after": {"adsorbate O (which had bonds to 1 C)": [-1.2, -1.17], "adsorbate C (which had bonds to 2 C and 1 H)": [-0.05, -0.22], "adsorbate O (which had bonds to 1 C and 1 H)": [-1.2, -1.17], "adsorbate H (which had bonds to 1 C)": [0.03, -0.05]}}, "dipole_of_the_free_adsorbate_debye": 3.12, "work_function_clean_and_covered_eV": [5.17, 3.81], "d_band_centre_of_the_clean_site_from_the_fermi_level_eV": {"W": 0.42}, "other_relaxed_structures": [{"binding": "2 of its O are each bonded to 1 W of the surface; 3 of its C are each bonded to 1 W of the surface; 2 of its C are each bonded to 2 W of the surface; 2 of its H are each bonded to 1 W of the surface.", "closest_bonds": ["adsorbate O (which had bonds to 1 C) to surface W (which had 3 C among its neighbours), 2.05 Å", "adsorbate C (which had bonds to 2 C and 1 H) to surface W (which had 3 C among its neighbours), 2.20 Å"], "energy_from_the_same_zero_eV": -2.89}], "structure": {"about": "In Å, from the slab's nearest atom, with z along the outward normal.", "cell_ang": [[10.071, 0.0, 0.0], [-5.035, 8.721, 0.0], [0.0, 0.0, 29.0]], "adsorbate": ["C 0.24 0.41 2.59", "C 0.88 1.63 1.99", "O 2.26 1.67 2.07", "C 0.18 2.88 2.21", "C 0.81 4.16 1.96", "C 0.18 5.37 2.59", "O 2.24 4.17 2.14", "H 0.96 -0.05 3.27", "H -0.05 -0.50 1.95", "H -0.68 0.66 3.11", "H -0.75 2.87 2.77", "H -0.04 6.30 1.98", "H -0.77 5.11 3.06", "H 0.87 5.78 3.33", "H 2.48 3.18 2.30"], "nearest_atoms_of_the_slab": ["W 0.00 0.00 0.00", "W 0.00 5.81 0.00", "W 2.56 1.40 0.05", "W 2.56 4.40 0.01", "W -0.07 2.91 0.02", "W 0.01 -2.90 -0.07", "W 0.01 8.71 -0.06", "W -2.50 -1.43 -0.06", "W -2.51 7.24 -0.07", "W 5.04 2.91 -0.06", "C -0.83 -1.44 -1.41", "C -0.83 7.25 -1.40", "C 1.69 2.90 -1.34", "W -2.55 1.45 -0.07", "W -2.56 4.36 -0.07", "C -0.84 4.36 -1.39", "C 1.68 0.00 -1.39", "C -0.84 1.45 -1.40", "C 1.68 5.81 -1.39"]}}, "as_the_other_functionals_relaxed_it": {"rev-vdW-DF2": {"lattice_longer_by_percent": 0.3, "binding": "2 of its O are each bonded to 1 W of the surface; 3 of its C are each bonded to 1 W of the surface; 2 of its C are each bonded to 2 W of the surface; 2 of its H are each bonded to 1 W of the surface.", "bond_from_its_O_to_W_ang": 2.07}, "vdW-DF2": {"lattice_longer_by_percent": 2.4, "binding": "2 of its O are each bonded to 1 W of the surface; 2 of its C are each bonded to 1 W of the surface.", "bond_from_its_O_to_W_ang": 2.17}}, "orbital_levels_from_the_vacuum_eV": {"about": "An empty level within 1.2 eV of the vacuum is left out.", "r²SCAN+rVV10": {"free_adsorbate": {"highest_filled": -6.14, "lowest_empty": -2.11}}}, "runs_below": "They are those on the slab with its adsorbate, and any that ran out of memory. The references' had like inputs, and are left out with their warnings. The first steps were stopped after six on purpose, which the DFT code can call a failure.", "run_times": ["relaxations with a learned potential, and not DFT (99 atoms): 17 s on one shared H100.", "search for poses with the learned potential PET-MAD-S 1.6.0 and D3 (99 atoms): 717 s on 16 vCPUs (Intel Xeon).", "r²SCAN+rVV10 first steps from several poses in the DFT code, 3 runs (99 atoms): 465 to 776 s each on 8 vCPUs (AMD EPYC, Intel Xeon).", "r²SCAN+rVV10 relaxation, 3 runs (99 atoms): 164 to 174 s each on 8 vCPUs (Intel Xeon).", "r²SCAN+rVV10 single point, 2 runs (99 atoms): 472 to 537 s each on 8 vCPUs (AMD EPYC, Intel Xeon).", "rev-vdW-DF2 relaxation (99 atoms): 105 s on 8 vCPUs (AMD EPYC).", "rev-vdW-DF2 single point (99 atoms): 74 s on 8 vCPUs (AMD EPYC).", "vdW-DF2 relaxation (99 atoms): 383 s on 8 vCPUs (AMD EPYC).", "vdW-DF2 single point (99 atoms): 194 s on 8 vCPUs (Intel Xeon)."]}